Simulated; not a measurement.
{"formula": "TiO2", "space_group": "P4_2/mnm", "property": "point defect", "of": {"defect": "Nb on Ti's site"}, "method": {"name": "HSE06 supercell at one k-point, with the atoms relaxed from where r²SCAN left them after a search in PBEsol, and corrected for its size, with r²SCAN's changes of energy in a larger supercell of 192 atoms", "program": "VASP 6.6.1, with our DFT code for the band gap and the permittivities, and pydefect 0.10.1 for the correction", "known_error": "Twenty donors' levels were 0.13 eV from measured ones on average, but the eight deeper than 0.1 eV were 0.3 off and the worst 1.2; those tests had no larger supercell and no relaxation in the hybrid."}, "notes": ["Where Nb has a partly filled d or f shell, its levels are less sure, since its starting structures and spins are r²SCAN's, and a hybrid too can misplace such a shell.", "Only the nearest neighbours are listed, so longer bonds may be left out.", "In such a compound of Ti, HSE06's gap may be too wide as well as too narrow, and the levels' depths err with it.", "The remaining notes are on the crystal's structure and ground state.", "A real form can lie above another if it is made at high pressure or temperature. DFT can also misrank two forms, as r²SCAN puts rutile above anatase, and hcp Co above bcc.", "The gap in r²SCAN is typically 20 to 30% too narrow, by our tests."], "values": {"host_band_gap_eV": 3.4, "stable_charges": [1, 0], "further_charges_may_be_stable": true, "transition_levels": [{"charges": "+1/0", "above_valence_band_eV": 3.07, "below_conduction_band_eV": 0.33}], "capture_of_a_carrier": {"charge_before": 0, "captures": "hole", "zero_phonon_line_eV": 3.07, "relaxation_energy_eV": 0.94, "mean_phonon_energy_meV": 79, "huang_rhys_factor": 11.9, "classical_barrier_to_nonradiative_capture_eV": 1.2, "emission_peak_if_radiative_eV": 2.13, "emission_width_at_300_K_eV": 0.68}}, "measured": ["Measured on TiO2 (phase not stated): defect level below the conduction band 0.05 eV (for Nb, donor, approximate ionization energy).", "Measured on TiO2 (phase not stated): defect level below the conduction band 0.2 eV (for Nb, donor, impurity ionisation energy)."], "structure": {"cell": {"a": 4.597, "c": 2.954}, "sites": [["Ti", "2a", 0, 0, 0], ["O", "4f", 0.3046, 0.3046, 0]], "relaxed_in": "r²SCAN", "starting_structure": "a measured one from the Crystallography Open Database"}, "ground_state": {"method": "r²SCAN", "program": "our DFT code", "energy_above_hull_meV_per_atom": 14, "magnetic_order": "none"}, "notes_on_the_results": {"notes": ["Charges from +1 to −1 were calculated, in a supercell of 78 atoms whose images lie 9.7 Å apart. There, at one mean-value k-point, away from Γ, VASP relaxed nine defect structures with PBEsol, and then, with r²SCAN, the best at each charge that the defect held. A relaxation stops, often at its first step in the second functional, once it is predicted to gain under 4 meV more in the first or 8 meV in the second, and that gain is counted. One that runs out of steps may have up to 50 meV left. The size correction (after Kumagai and Oba) uses a static permittivity of over 200.", "VASP then relaxed the perfect cell and two of the defect's structures in HSE06, on the same lattice. The perfect cell's atoms moved by up to 0.01 Å, which gained 0.03 eV, and the defect's structures were given the same moves beforehand. The valence-band top is the perfect cell's highest level, moved by r²SCAN's step from its k-point to the true top. The gap of 3.40 eV is HSE06's by our DFT code on r²SCAN's structure, plus the 0.02 eV by which relaxing widened it at the cell's k-point.", "With r²SCAN, VASP also relaxed the states that are stable or nearly so in a larger supercell, of 192 atoms whose images lie 13.0 Å apart, and corrected them likewise. That changed their energies by +0.03 eV at +1 and −0.04 eV at 0. HSE06 wasn't run in that cell, and its energies at those charges are given the same changes.", "As the Fermi level rises through the gap, the defect's charge goes from +1 to 0. (+1/0) lies 3.07 eV above the valence-band top and 0.33 eV below the conduction-band bottom. No negative state was found to be stable in the gap (but no starting structure put a second electron into the first one's distortion).", "Counting from the valence-band top, the study from r²SCAN's energies, in HSE06's gap of 3.38 eV on r²SCAN's structure, has (+1/0) at 3.18 eV. That study's energy at a charge of 0 isn't plain r²SCAN's, whose self-interaction tends to spread a carrier. The trapped electron's energy is taken from its orbital, as calculated in the same structure without that carrier.", "At a charge of +1, it has 6 O at 1.96 to 2.01 Å, where Ti had 6 O at 1.94 to 1.99 Å. At a charge of 0, with one unpaired electron and 69% of the atoms' spin on one Ti, it has 6 O at 1.94 to 2.05 Å, where Ti had 6 O at 1.94 to 1.99 Å.", "The defect's own relaxation in HSE06 gained 0.01 eV at +1 and 0.05 eV at 0.", "At a charge of 0 the defect can capture a hole from the valence-band top, which frees 3.07 eV. The atoms then move, by 1.5 amu^½ Å in mass-weighted distance, and give 0.94 eV to phonons, so the emission peaks at 2.13 eV. Of that relaxation, 0.29 eV is the correction for the cell's size, mostly for the ions' polarisation beyond it. The motion and its forces are only those within the cell. By the forces that set off that motion, the phonons' mean energy is 79 meV, and so the Huang–Rhys factor is 12. That makes the band 0.64 eV wide at half its height in the cold, and 0.68 eV at 300 K. The two states' parabolas cross 1.2 eV up, which is the classical barrier to capture without light. Any error in HSE06's gap passes into these energies. Stiff modes rule the phonons' mean energy, so the Huang–Rhys factor is a lower bound. In our one test, HSE06 put the emission of C in GaN 0.6 eV too low.", "The remaining notes are on the crystal's structure and ground state.", "The crystal lies 14 meV per atom above another structure of this formula, a measured one (COD 7206075) in space group I4_1/amd."]}, "run_times": {"this_property": ["Our DFT code, r²SCAN single point (6 atoms, 144 k-points): 5 s on 4 vCPUs (AMD EPYC).", "Our DFT code, HSE06 single point with band energies (6 atoms, 200 k-points, bands at 3 k-points): 17 s on 16 vCPUs (AMD EPYC).", "Our DFT code, r²SCAN single point with band energies (6 atoms, 490 k-points, bands at 4 k-points): 9 s on 4 vCPUs (Intel Xeon).", "Our DFT code, r²SCAN DFPT Γ-point phonons, permittivity and Born charges with their ground state (6 atoms, 216 k-points, 216-point k-mesh for the density and further k-points of its own for the field's response): 23 s on 4 vCPUs (AMD EPYC).", "Our DFT code, r²SCAN DFPT Γ-point phonons with their ground state (6 atoms, 882 k-points): 14 s on 16 vCPUs (AMD EPYC).", "pydefect, finite-size charge corrections, 20 runs: 2 to 4 s each on 4 vCPUs, summing to 49 s.", "Its runs, timed or not, include those on the perfect crystal, and the semilocal search for the defect's structures."]}}